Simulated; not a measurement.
{"formula": "Y3Pt5", "space_group": "Cmmm", "property": "orbital make-up of the electronic states", "method": {"name": "r²SCAN, with Löwdin's projections of the states", "program": "our DFT code", "known_error": "In our tests on 61 crystals, our DFT code and VASP agreed within 0.05 eV on a centre and 1 point on a share nine times in ten, but another choice of orbitals often changes a share by 10 to 60% of itself, and typically moves a centre by 0.1 eV, or by 0.3 for an early metal's d and 0.7 for a metal's p."}, "notes": ["Our DFT code projects the states on free atoms' orbitals, made orthogonal by Löwdin's method, and our own script averages over energy, so counts and shares are approximate.", "A shell's centre is the mean energy of the middle 80% of its filled states, over all its element's atoms, and its marks are the means around their 10% and 90% points. Its count includes its share of the bonds, so a formally empty shell has one too.", "Energies are from the Fermi level, and states are counted down to −12 eV, or −17 for Y 4d. A shell may have gaps between its marks, so its centre is a mean and needn't be a level. Weight in a distant band can pull a mark far out, and the centre too.", "Densities of states are of both spins, and are converged to about 5%, except beside narrow peaks and in dips. Those at the Fermi level are averaged over about 0.1 eV, so beside a steep edge they take in its tail.", "The rest of the states lies in shells that aren't named, such as most elements' outer s, or in no orbital, as between the atoms. Most metals' empty p shells aren't projected on, so their neighbours' counts and shares take in part of that weight.", "The d shell of Y is wide enough to take in part of the neighbours' states, so its weight in the filled states and at the Fermi level can be too high.", "These states are calculated without spin–orbit coupling, which would split Pt 5d."], "structure": {"cell": {"a": 7.258, "b": 8.922, "c": 4.801}, "sites": [["Y", "2a", 0, 0, 0], ["Y", "4j", 0, 0.2946, 0.5], ["Pt", "2b", 0.5, 0, 0], ["Pt", "4e", 0.25, 0.25, 0], ["Pt", "4h", 0.2028, 0, 0.5]], "relaxed_in": "r²SCAN", "starting_structure": "a calculated one from the Alexandria database"}, "values": {"filled_shells": {"Y 4d": {"electrons_per_atom": 2.0, "centre_eV": -3.4, "lower_mark_eV": -5.2, "upper_mark_eV": -0.8}, "Pt 5d": {"electrons_per_atom": 9.0, "centre_eV": -3.22, "lower_mark_eV": -4.7, "upper_mark_eV": -1.6}}, "states_at_the_fermi_level_per_eV_per_atom": 0.31, "mean_states_per_eV_per_atom_in_ranges_from_the_fermi_level": {"−1.5 to 0 eV": 0.5, "−0.3 to 0 eV": 0.3, "0 to 0.3 eV": 0.34, "0 to 1.5 eV": 0.49}, "shares_at_the_fermi_level_percent": {"Y 4d": 36, "Pt 5d": 32, "the rest": 32}, "states_at_the_fermi_level_per_eV_per_atom_of_its_element": {"Y 4d": 0.3, "Pt 5d": 0.16}}, "ground_state": {"method": "r²SCAN", "program": "our DFT code", "energy_above_hull_meV_per_atom": 107, "magnetic_order": "none"}, "notes_on_the_results": {"notes": ["Within 1.5 eV of the Fermi level the density of states, per eV and atom and averaged over about 0.1 eV, is highest (0.99) at −1.35 eV. Within 1.5 eV of the Fermi level it is lowest (0.30) at −0.10 eV.", "The remaining notes are on the crystal's structure and ground state.", "Another structure of this formula, one from Alexandria in space group Cmcm, lies 98 meV per atom below the crystal."]}, "run_times": {"this_property": ["Our DFT code, r²SCAN single point with density of states (8 atoms, 392 k-points, 2,016-point k-mesh for the density of states): 33 s on 16 vCPUs (Intel Xeon)."]}}